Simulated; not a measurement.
{"formula": "NiPt4Ga", "space_group": "Cmmm", "property": "magnetic ground state among collinear orders", "method": {"name": "r²SCAN", "program": "dft", "known_error": "On metals of V to Ni other than oxides and halides in our tests, it told rightly whether a magnet has a net moment or is an antiferromagnet in 82 of 96, made strong magnets' net moments 14% too large on average, and gave moments to 13 of 22 that have no magnetic order. Its competing phases and elements may have used any of our builds. Put on one zero, their energies agreed within 0.13 meV per atom in nine of ten, but about one magnetic run in fifty ended in another state."}, "notes": ["The moments are spins alone, and a site's is that within a sphere whose radius is about 0.4 of its atom's shortest bond.", "A label such as Pt1 counts that element's sites, in the structure's order.", "The values with spin–orbit coupling rest on a further run, with no atom moved and the spins started along c. All the others leave it out.", "Moments that are too large can reverse the polarisation's sign, as they do in iron.", "In our tests r²SCAN made most magnetic metals' net moments too large, a few by over half. A weak moment can be several times too large, and even a large one may not be real."], "caution": "Some of these results are doubtful; see the notes after them.", "values": {"magnetic_order": "ferromagnetic", "kind_of_order_is_decided_in_this_method": true, "net_moment_μB_per_formula_unit": 1.37, "magnetisation_T": 0.19, "site_moments_μB": {"Ni": 0.94, "Pt1": 0.12, "Pt2": 0.14}, "spin_polarisation_at_fermi_level_percent": -25, "with_spin_orbit": {"sizes_of_spin_moments_μB": {"Ni": 0.87}, "net_spin_moment_μB_per_formula_unit": 1.24}, "without_it_on_the_same_k_points": {"sizes_of_spin_moments_μB": {"Ni": 0.92}, "net_spin_moment_μB_per_formula_unit": 1.3}, "list_of_orders": [{"order": "parallel spins", "energy_meV_per_magnetic_atom": 0}, {"order": "spins opposed in none of the Ni–Ni pairs at 3.90 Å, none at 3.93 Å and half at 5.92 Å", "energy_meV_per_magnetic_atom": 17.7}, {"order": "spins opposed in none of the Ni–Ni pairs at 3.90 Å, none at 3.93 Å and all at 5.92 Å", "energy_meV_per_magnetic_atom": 19.4}, {"order": "spins opposed in all of the Ni–Ni pairs at 3.90 Å, all at 3.93 Å and half at 5.92 Å", "energy_meV_per_magnetic_atom": 40}]}, "structure": {"cell": {"a": 3.931, "b": 11.161, "c": 3.9}, "sites": [["Ni", "2a", 0, 0, 0], ["Pt", "4i", 0, 0.3429, 0], ["Pt", "4j", 0, 0.1562, 0.5], ["Ga", "2c", 0.5, 0, 0.5]], "relaxed_in": "r²SCAN", "starting_structure": "a calculated one from the Alexandria database"}, "ground_state": {"method": "r²SCAN", "program": "dft", "energy_above_hull_meV_per_atom": 1}, "notes_on_the_results": {"notes": ["By their coarse meshes of k-points, the list's energies can be several meV off.", "The polarisation is averaged over about 0.1 eV, and is negative since it favours the minority spin.", "This is the lowest state found from eight collinear starts. The list's distances and energies, per Ni, are from rougher runs with fewer k-points, on the structure relaxed from parallel spins. With the two compared states relaxed and with the full k-points, the best other state of short period (spins opposed in none of the pairs at 3.90 Å, none at 3.93 Å and all at 5.92 Å) lies 25 meV per Ni higher. An order that turns over less often, as with two layers up and two down, or unevenly, as with one spin in four, lies closer to parallel spins, at +17.7 meV per Ni in the rougher runs, but isn't counted as the best other state. The list leaves out further states, from +47 up."]}}